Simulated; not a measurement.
{"formula": "CaMnAl11", "space_group": "C2/m", "property": "magnetic ground state among collinear orders", "method": {"name": "r²SCAN", "program": "dft", "known_error": "On metals of V to Ni other than oxides and halides in our tests, it told rightly whether a magnet has a net moment or is an antiferromagnet in 82 of 96, made strong magnets' net moments 14% too large on average, and gave moments to 13 of 22 that have no magnetic order. Its competing phases and elements may have used any of our builds. Put on one zero, their energies agreed within 0.13 meV per atom in nine of ten, but about one magnetic run in fifty ended in another state."}, "notes": ["The moments are spins alone, and a site's is that within a sphere whose radius is about 0.4 of its atom's shortest bond.", "A label such as Al1 counts that element's sites, in the structure's order.", "Plain r²SCAN's moments in the antiferromagnetic metals that we tested were about right where the measured ones are large, but 1 to 2 μB too high where those are about 2 μB or less. Plain r²SCAN also gives moments, small or large, to many metals that have no magnetic order."], "caution": "Some of these results are doubtful; see the notes after them.", "values": {"magnetic_order": "antiferromagnetic", "kind_of_order_is_decided_in_this_method": true, "net_moment_μB_per_formula_unit": 0.0, "site_moments_μB": {"Mn": [2.7, -2.7], "Al1": [0.04, -0.04]}, "list_of_orders": [{"order": "the ground state's order (spins opposed in none of the Mn–Mn pairs at 5.17 Å, all at 6.93 Å and none at 7.08 Å)", "energy_meV_per_magnetic_atom": -11.4}, {"order": "spins opposed in none of the Mn–Mn pairs at 5.17 Å, all at 6.93 Å and all at 7.08 Å", "energy_meV_per_magnetic_atom": -8.0}, {"order": "parallel spins", "energy_meV_per_magnetic_atom": 0}, {"order": "spins opposed in none of the Mn–Mn pairs at 5.17 Å, none at 6.93 Å and all at 7.08 Å", "energy_meV_per_magnetic_atom": 16.6}, {"order": "spins opposed in all of the Mn–Mn pairs at 5.17 Å, half at 6.93 Å and all at 7.08 Å", "energy_meV_per_magnetic_atom": 36}]}, "structure": {"cell": {"a": 5.215, "b": 12.85, "c": 7.034, "beta": 110.7}, "sites": [["Ca", "2a", 0, 0, 0], ["Mn", "2d", 0, 0.5, 0.5], ["Al", "2c", 0, 0, 0.5], ["Al", "4e", 0.25, 0.25, 0], ["Al", "8j", 0.1052, 0.3911, 0.2261], ["Al", "8j", 0.189, 0.1736, 0.36]], "relaxed_in": "r²SCAN", "starting_structure": "a calculated one from the Alexandria database"}, "ground_state": {"method": "r²SCAN", "program": "dft", "energy_above_hull_meV_per_atom": 21}, "notes_on_the_results": {"notes": ["By their coarse meshes of k-points, the list's energies can be several meV off.", "Spins are parallel out to 5.22 Å, and opposed in all of the Mn–Mn pairs at 6.93 Å and in none at 7.03 Å. The spins form alternating (010) layers, 6.4 Å apart.", "This is the lowest state found from 11 collinear starts. The list's distances and energies, per Mn, are from rougher runs with fewer k-points, on the structure relaxed from parallel spins. With the two compared states relaxed and with the full k-points, this state lies 8.2 meV per Mn below parallel spins. The list leaves out further states, from +80 up."]}}